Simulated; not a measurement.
{"formula": "Sc4RhInGa2", "space_group": "R-3m", "property": "relaxed structure and formation energy", "method": {"name": "r²SCAN", "program": "dft", "known_error": "On alloys and other crystals with few anions or none in our tests, it missed measured formation enthalpies by 0.05 eV per atom and volumes by 1.5% on average. Its competing phases and elements may have used any of our builds. Put on one zero, their energies agreed within 0.13 meV per atom in nine of ten, but about one magnetic run in fifty ended in another state."}, "notes": ["A learned potential took the relaxation's first steps, and DFT finished it. No distortion of lower symmetry was looked for, except any that an order of spins or orbitals brings, so the crystal may be unstable against one.", "The hull is built from a list of measured and predicted phases of these elements, in the same method. Most of those were relaxed by a learned potential and then loosely by DFT, which in a few left the potential's cell as it was.", "In our tests the cohesive energies of 22 transition metals missed by 0.4 eV per atom on average, and a compound carries its elements' errors in proportion.", "The states at the Fermi level are averaged over about 0.1 eV.", "A label such as Sc1 counts that element's sites, in the structure's order.", "The formation energy is relative to hcp Sc (ferromagnetic in r²SCAN, unlike the real metal; the moments lower that metal by about 40 meV per Sc atom), fcc Rh, tetragonal In and α-Ga.", "Our list of phases has no other structure of this formula, so none was compared."], "structure": {"cell": {"a": 4.773, "c": 23.236}, "sites": [["Sc", "6c", 0, 0, 0.1169], ["Sc", "6c", 0, 0, 0.3699], ["Rh", "3a", 0, 0, 0], ["In", "3b", 0, 0, 0.5], ["Ga", "6c", 0, 0, 0.2487]], "relaxed_in": "r²SCAN", "before_relaxation": {"source": "a calculated one from the Alexandria database", "space_group": "R-3m", "cell": {"a": 4.795, "c": 23.347}, "sites": [["Sc", "6c", 0, 0, 0.1172], ["Sc", "6c", 0, 0, 0.3701], ["Rh", "3a", 0, 0, 0], ["In", "3b", 0, 0, 0.5], ["Ga", "6c", 0, 0, 0.2488]]}}, "values": {"formation_energy_eV_per_atom": -0.681, "energy_above_hull_meV_per_atom": 74, "cohesive_energy_eV_per_atom": 4.38, "band_gap_eV": 0.0, "states_at_fermi_level_per_eV_per_atom": 0.45, "unenhanced_sommerfeld_coefficient_mJ_per_K2_per_mol_of_atoms": 1.05, "density_g_per_cm3": 5.84, "volume_Å3_per_atom": 19.1, "magnetic_order": "none", "dimensions_of_bonding": 3, "is_polar": false, "nearest_neighbours_Å": {"Sc–Rh": 2.72, "Sc–Ga": 2.82, "Sc–In": 2.99}, "neighbours": {"Sc1": "1 Rh at 2.72 Å, 4 Ga (3 at 2.86 and 1 at 3.06 Å), 3 In at 2.99 Å and 6 Sc (3 at 3.33 and 3 at 3.60 Å)", "Sc2": "4 Ga (1 at 2.82 and 3 at 2.97 Å), 3 Rh at 2.88 Å, 1 In at 3.02 Å and 6 Sc (3 at 3.24 and 3 at 3.33 Å)", "Rh": "8 Sc (2 at 2.72 and 6 at 2.88 Å) [cube]", "In": "8 Sc (6 at 2.99 and 2 at 3.02 Å) and 6 Ga at 3.35 Å", "Ga": "8 Sc at 2.82 to 3.06 Å and 3 In at 3.35 Å"}, "shortest_distances_of_other_pairs_Å": {"Rh–Ga": 3.39}, "lowest_mixture_of_other_formulas": [{"formula": "ScGa", "space_group": "Cmcm", "share_of_atoms": 0.389, "formation_energy_eV_per_atom": -0.683, "structure_is_from": "the Materials Project"}, {"formula": "Sc11Rh4In9", "space_group": "Cmmm", "share_of_atoms": 0.333, "formation_energy_eV_per_atom": -0.753, "structure_is_from": "Alexandria"}, {"formula": "Sc3Ga2", "space_group": "I4/mcm", "share_of_atoms": 0.139, "formation_energy_eV_per_atom": -0.643, "structure_is_from": "the Materials Project"}, {"formula": "ScRh", "space_group": "Pm-3m", "share_of_atoms": 0.139, "formation_energy_eV_per_atom": -1.075, "structure_is_from": "the Materials Project"}], "energy_above_that_mixture_meV_per_atom": 74}, "notes_on_the_results": {"notes": ["No lower state came from starting with parallel or opposed spins. The first, coarse run had moments, which died in the relaxation."]}, "run_times": {"relaxation_and_ground_state": ["The learned potential PET-MAD, first guess at the structure, which DFT may not use (8 atoms): 10 s on 4 vCPUs (Intel Xeon).", "r²SCAN single point, 8 runs: from 6 s (8 atoms, 242 k-points, spin-polarised, light settings) to 24 s (16 atoms, 121 k-points, spin-polarised, light settings) on 4 vCPUs (AMD EPYC), summing to 1.9 min.", "r²SCAN single point, 2 runs (16 atoms, 128 k-points, spin-polarised, light settings): 16 s each on 16 vCPUs (AMD EPYC).", "r²SCAN relaxation, 2 runs (8 atoms, 256 k-points, spin-polarised, 5 steps): 12 to 14 s each on 16 vCPUs (AMD EPYC).", "r²SCAN single point with band energies (8 atoms, 256 k-points, bands at 154 k-points): 9 s on 4 vCPUs (AMD EPYC).", "Together these used 24 vCPU-minutes."]}}